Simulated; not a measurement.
{"material": "amorphous SiO₂/largely crystalline HfO₂ with an oxide layer of 75% Lu and 25% Sn", "family": "dipole layers between amorphous silica and largely crystalline hafnia", "design": {"dopant": "Sn", "codopant": "Lu", "share": 75}, "added_cations_1e14_per_cm2": {"Lu": 5.44, "Sn": 1.81}, "method": "Learned potentials made this structure. NEP89 quenched the two films, and PET-MAD relaxed them, and then, with every mass set to 25 u, melted the middle of the stack at 5000 K, held it at 3200 K for 4.5 ps, cooled it to 1400 K in 9 ps and then to 100 K, and relaxed it. r²SCAN at 500 eV (PAW, Γ point, dipole correction) then relaxed it for up to 12 steps, towards 0.12 eV/Å. Atoms tagged 0 stayed where the potentials put them, and those tagged 2 moved as one body. The undoped stacks' and crystalline oxides' values were calculated beforehand in the DFT code, with the same PAW files. A threshold shift is the vacuum step of a blank, which is the same stack with a layer of HfO₂, less this stack's.", "check_against_measurements": "This method missed its check: for six elements, differences between mean shifts were 0.32 V off, where 0.25 was allowed and predicting no change gives 0.44. That supports a large change's direction, and not its size. The other quantities are unchecked. No measured shift was compared for Lu. No measured shift was compared for Sn.", "limits": "There is no silicon channel, gate metal or fixed charge, and the layer was put at the interface by hand. The potentials have no explicit long-range electrostatics. PET-MAD's energies favour large dipoles more than r²SCAN's do, so it probably exaggerates differences between layers. The slab's free faces can set its gap. The melt's height is fixed by an assumed volume for each oxide, which the added thickness mostly repeats.", "note": "This is one small glass. Its step scatters from glass to glass by 0.6 to 1.2 V, depending on the layer, so only the mean of many is a prediction. A state's shares are as the DFT code divides it among the atoms, and another division would give other shares.", "zero_of_the_shifts": "The blank only adds HfO₂ to HfO₂, which should shift nothing, yet its vacuum step lies 0.26 ± 0.05 V from that of the stack with no layer, for an unknown cause. So the zero of these shifts is unsure by about that much, and those from the blank were mostly more negative than the measured ones.", "threshold_shift_of_all_cells_V": {"mean": -0.332, "standard_error": 0.072, "cells": 120, "mean_from_the_stack_with_no_layer": -0.061}, "r2SCAN": {"vacuum_step_hafnia_less_silica_eV": 0.345, "slab_gap_eV": 2.488, "highest_filled_state_shares": {"Si": 0.0, "O": 0.95, "Hf": 0.05, "Lu": 0.0, "Sn": 0.0}, "lowest_empty_state_shares": {"Si": 0.02, "O": 0.59, "Hf": 0.07, "Lu": 0.05, "Sn": 0.27}, "threshold_shift_V": -2.366, "largest_force_left_eV_per_angstrom": 0.077, "dopants": {"Lu": {"effective_coordination_number": 4.85, "oxygen_bond_angstrom": 2.172, "share_of_its_oxygens_on_Si": 0.31, "share_of_its_oxygens_on_Hf": 0.62}, "Sn": {"effective_coordination_number": 4.54, "oxygen_bond_angstrom": 2.004, "share_of_its_oxygens_on_Si": 0.0, "share_of_its_oxygens_on_Hf": 0.62}}, "Si_O_Si_bridges": 45, "oxygens_on_one_Si": 6, "O_O_bonds": 0}, "structure_from_the_learned_potentials": {"cell_angstrom": [10.5, 10.5, 29.0], "elements": "Si O O Si O O Si O O O O O O O O O O O Si Si O Si O O O O Si Si O O Si O O Si Si O Si O Si Si O O O O Si Si O O O O O O O Si Si O O O Si Si Si O O Si O O O Si O O O Si O Hf Hf O Hf O O O Hf O O Hf O O O O O O Hf Hf Hf O O O O Hf O Hf Hf O O Hf Hf O O Hf O Hf Hf O Hf O Hf O Hf O O O O O Hf O O Hf O O O Hf O O O O O O O O O O O Hf O Hf O Lu Lu Sn Lu O Lu O Lu Sn O O O O O O Lu O O O O", "tags": "110110010111001001101111011001000100010100000111100100100011011010001010111222122112212221121211222211121221122221121111221122121121211221221112111111111111111111111", "positions_angstrom": [[4.23, 9.909, 11.458], [3.486, 6.633, 9.857], [6.627, 9.704, 5.374], [9.485, 1.873, 11.991], [3.298, 0.249, 15.733], [6.718, 4.893, 7.568], [4.509, 2.993, 8.281], [5.909, 2.863, 9.063], [7.6, 8.615, 7.666], [8.46, 7.645, 15.89], [4.858, 5.882, 12.065], [6.955, 9.764, 10.16], [5.556, 5.339, 5.231], [1.045, 4.351, 5.892], [4.104, 9.851, 9.854], [8.348, 3.036, 8.232], [1.243, 9.675, 5.505], [7.257, 4.598, 10.232], [0.309, 6.002, 10.552], [0.204, 8.68, 6.282], [0.126, 6.112, 17.502], [7.105, 10.218, 11.736], [1.835, 2.03, 10.494], [9.378, 5.885, 9.837], [4.457, 6.346, 7.351], [4.742, 0.245, 20.146], [3.74, 6.832, 11.468], [7.862, 9.688, 6.451], [9.864, 2.401, 6.195], [9.885, 2.722, 10.624], [4.021, 10.445, 8.391], [7.293, 3.114, 5.783], [2.915, 6.08, 5.258], [0.803, 3.125, 9.863], [3.371, 5.82, 8.413], [4.822, 3.277, 6.702], [7.117, 3.914, 8.812], [7.57, 9.06, 12.807], [1.555, 5.878, 6.147], [7.929, 6.012, 10.561], [3.652, 4.265, 8.831], [3.831, 10.454, 5.27], [1.917, 5.953, 7.729], [3.85, 1.557, 8.48], [6.113, 4.17, 6.23], [1.518, 0.616, 11.242], [7.117, 7.209, 9.836], [0.024, 6.061, 12.167], [5.543, 0.152, 12.044], [1.891, 1.73, 6.124], [5.171, 9.845, 7.409], [1.166, 4.658, 10.292], [8.015, 0.734, 6.94], [0.844, 2.901, 6.628], [1.03, 6.784, 13.28], [9.223, 9.119, 5.773], [2.683, 10.059, 7.555], [0.941, 3.118, 8.242], [0.286, 8.777, 9.476], [7.71, 8.62, 9.299], [2.395, 0.167, 6.069], [0.936, 7.402, 10.044], [7.978, 6.156, 12.146], [8.362, 2.306, 6.761], [1.075, 10.001, 10.163], [4.749, 7.971, 5.352], [0.517, 7.113, 5.89], [4.431, 6.442, 5.736], [9.225, 8.786, 9.87], [0.293, 8.938, 7.889], [0.268, 0.859, 12.261], [5.069, 9.499, 5.81], [0.194, 8.882, 17.654], [7.872, 1.924, 18.737], [6.41, 9.58, 19.613], [3.691, 9.177, 21.95], [4.808, 7.429, 22.238], [6.173, 0.426, 23.711], [2.728, 5.87, 19.002], [3.689, 5.682, 21.95], [4.806, 0.428, 22.236], [2.897, 2.31, 19.394], [4.273, 2.43, 17.199], [7.472, 9.171, 23.339], [3.691, 2.18, 21.948], [2.604, 8.489, 19.577], [8.941, 5.675, 21.95], [6.217, 2.172, 21.752], [8.616, 0.422, 23.761], [5.318, 7.44, 19.948], [9.808, 2.088, 15.953], [2.223, 9.176, 23.343], [3.514, 4.113, 18.322], [3.367, 3.93, 23.762], [1.941, 0.215, 18.144], [7.369, 3.669, 19.35], [8.616, 3.92, 23.76], [4.806, 3.93, 22.236], [8.621, 7.424, 23.767], [7.468, 2.171, 23.337], [0.962, 4.749, 16.293], [2.871, 8.236, 16.554], [7.854, 2.101, 16.526], [2.22, 2.178, 23.338], [1.506, 9.789, 16.44], [0.924, 3.928, 23.712], [8.943, 9.171, 21.949], [0.822, 9.213, 19.614], [4.771, 4.172, 19.98], [10.06, 7.423, 22.242], [10.056, 3.923, 22.237], [0.972, 9.166, 21.759], [7.471, 5.672, 23.339], [10.284, 0.08, 15.445], [3.845, 7.452, 18.53], [3.372, 7.43, 23.769], [0.846, 2.25, 19.515], [7.157, 5.447, 14.477], [3.005, 4.552, 16.256], [9.885, 1.938, 17.979], [6.219, 9.17, 21.755], [6.179, 7.424, 23.712], [3.936, 0.834, 18.49], [0.39, 8.169, 13.81], [6.174, 3.926, 23.71], [2.22, 5.678, 23.342], [0.026, 0.468, 20.124], [0.967, 2.172, 21.754], [10.184, 7.521, 19.932], [9.103, 7.521, 17.822], [6.218, 5.673, 21.754], [7.759, 8.784, 18.462], [0.969, 5.672, 21.756], [1.399, 3.855, 18.186], [10.267, 3.796, 20.163], [3.367, 0.429, 23.761], [8.94, 2.171, 21.946], [7.738, 6.074, 18.196], [0.929, 7.423, 23.717], [0.925, 0.428, 23.712], [4.842, 9.264, 17.917], [6.345, 5.356, 19.587], [9.569, 4.105, 15.736], [10.057, 0.422, 22.237], [2.87, 0.127, 12.02], [9.084, 9.044, 14.441], [9.051, 4.865, 13.761], [4.63, 9.171, 15.869], [6.662, 6.214, 16.304], [6.239, 10.213, 15.334], [0.705, 5.586, 19.52], [7.701, 0.497, 20.043], [6.25, 6.934, 13.166], [6.06, 1.569, 16.011], [5.11, 5.678, 17.844], [5.238, 2.591, 14.61], [4.378, 8.34, 11.875], [1.184, 2.646, 15.64], [6.109, 0.995, 18.034], [5.405, 7.515, 15.14], [3.293, 2.637, 15.321], [2.41, 6.838, 12.439], [8.152, 0.96, 11.8], [9.28, 2.806, 13.29], [0.868, 5.67, 14.448]]}, "structure_after_r2SCAN": {"cell_angstrom": [10.5, 10.5, 29.0], "elements": "Si O O Si O O Si O O O O O O O O O O O Si Si O Si O O O O Si Si O O Si O O Si Si O Si O Si Si O O O O Si Si O O O O O O O Si Si O O O Si Si Si O O Si O O O Si O O O Si O Hf Hf O Hf O O O Hf O O Hf O O O O O O Hf Hf Hf O O O O Hf O Hf Hf O O Hf Hf O O Hf O Hf Hf O Hf O Hf O Hf O O O O O Hf O O Hf O O O Hf O O O O O O O O O O O Hf O Hf O Lu Lu Sn Lu O Lu O Lu Sn O O O O O O Lu O O O O", "tags": "110110010111001001101111011001000100010100000111100100100011011010001010111222122112212221121211222211121221122221121111221122121121211221221112111111111111111111111", "positions_angstrom": [[4.25, 9.959, 11.431], [3.553, 6.666, 9.814], [6.627, 9.704, 5.374], [9.516, 2.004, 11.986], [3.755, 0.87, 15.658], [6.718, 4.893, 7.568], [4.509, 2.993, 8.281], [5.906, 2.874, 9.071], [7.6, 8.615, 7.666], [8.795, 8.114, 15.634], [4.899, 5.949, 12.072], [7.004, 9.94, 10.053], [5.556, 5.339, 5.231], [1.045, 4.351, 5.892], [4.081, 9.841, 9.839], [8.348, 3.036, 8.232], [1.243, 9.675, 5.505], [7.277, 4.658, 10.194], [0.333, 6.031, 10.413], [0.204, 8.68, 6.282], [0.411, 6.652, 17.222], [7.107, 10.383, 11.644], [1.855, 2.059, 10.512], [9.399, 5.922, 9.691], [4.457, 6.346, 7.351], [5.051, 0.809, 19.771], [3.828, 6.908, 11.416], [7.862, 9.688, 6.451], [9.864, 2.401, 6.195], [9.908, 2.813, 10.604], [4.021, 10.445, 8.391], [7.293, 3.114, 5.783], [2.915, 6.08, 5.258], [0.839, 3.154, 9.856], [3.371, 5.82, 8.413], [4.822, 3.277, 6.702], [7.117, 3.914, 8.812], [7.588, 9.177, 12.616], [1.555, 5.878, 6.147], [7.969, 6.077, 10.465], [3.652, 4.265, 8.831], [3.831, 10.454, 5.27], [1.917, 5.953, 7.729], [3.85, 1.557, 8.48], [6.113, 4.17, 6.23], [1.511, 0.633, 11.24], [7.105, 7.293, 9.826], [0.1, 6.123, 12.018], [5.536, 0.293, 11.938], [1.891, 1.73, 6.124], [5.171, 9.845, 7.409], [1.215, 4.696, 10.21], [8.015, 0.734, 6.94], [0.844, 2.901, 6.628], [1.028, 7.11, 13.002], [9.223, 9.119, 5.773], [2.683, 10.059, 7.555], [0.941, 3.118, 8.242], [0.289, 8.814, 9.472], [7.718, 8.699, 9.295], [2.395, 0.167, 6.069], [0.978, 7.432, 9.944], [8.075, 6.268, 12.03], [8.362, 2.306, 6.761], [1.071, 10.051, 10.129], [4.749, 7.971, 5.352], [0.517, 7.113, 5.89], [4.431, 6.442, 5.736], [9.234, 8.817, 9.877], [0.293, 8.938, 7.889], [0.235, 0.907, 12.216], [5.069, 9.499, 5.81], [0.551, 9.431, 17.364], [8.18, 2.415, 18.327], [6.697, 10.114, 19.289], [3.994, 9.75, 21.624], [5.112, 8.001, 21.913], [6.477, 0.998, 23.386], [3.036, 6.414, 18.694], [3.993, 6.255, 21.625], [5.109, 1.0, 21.91], [3.223, 2.86, 19.05], [4.654, 3.103, 16.881], [7.775, 9.744, 23.014], [3.994, 2.752, 21.623], [2.934, 9.018, 19.267], [9.245, 6.247, 21.625], [6.521, 2.744, 21.427], [8.919, 0.994, 23.436], [5.63, 7.993, 19.65], [10.162, 2.478, 15.615], [2.527, 9.748, 23.018], [3.84, 4.664, 18.048], [3.67, 4.502, 23.437], [2.255, 0.761, 17.908], [7.616, 4.165, 18.874], [8.919, 4.493, 23.435], [5.109, 4.503, 21.911], [8.924, 7.996, 23.442], [7.772, 2.744, 23.012], [1.208, 5.236, 16.08], [3.156, 8.809, 16.167], [8.192, 2.454, 16.108], [2.524, 2.75, 23.013], [1.847, 10.368, 16.187], [1.228, 4.501, 23.387], [9.246, 9.744, 21.624], [1.173, 9.791, 19.322], [5.071, 4.722, 19.699], [10.363, 7.996, 21.916], [10.359, 4.496, 21.912], [1.275, 9.739, 21.434], [7.774, 6.245, 23.014], [10.628, 0.472, 15.126], [4.176, 7.98, 18.246], [3.676, 8.003, 23.444], [1.158, 2.792, 19.212], [7.346, 5.778, 14.417], [3.258, 5.171, 15.944], [10.215, 2.417, 17.644], [6.523, 9.742, 21.43], [6.482, 7.996, 23.387], [4.257, 1.425, 18.108], [0.349, 8.537, 13.203], [6.478, 4.499, 23.385], [2.524, 6.251, 23.017], [0.323, 1.027, 19.81], [1.271, 2.744, 21.429], [10.486, 8.104, 19.615], [9.445, 8.112, 17.598], [6.522, 6.246, 21.429], [8.04, 9.388, 18.056], [1.272, 6.244, 21.431], [1.714, 4.393, 17.904], [10.56, 4.345, 19.828], [3.67, 1.002, 23.436], [9.244, 2.743, 21.621], [8.091, 6.682, 18.048], [1.233, 7.995, 23.392], [1.228, 1.0, 23.386], [5.19, 9.731, 17.593], [6.678, 5.866, 19.316], [9.861, 4.492, 15.576], [10.36, 0.995, 21.912], [2.858, 0.106, 12.004], [9.24, 9.494, 14.157], [9.201, 5.14, 13.675], [4.964, 9.674, 15.576], [7.013, 6.79, 16.157], [6.59, 10.645, 14.952], [1.019, 6.146, 19.232], [7.981, 1.05, 19.675], [6.364, 7.137, 13.024], [6.366, 2.005, 15.621], [5.444, 6.212, 17.589], [5.564, 2.981, 14.184], [4.526, 8.402, 11.82], [1.548, 3.087, 15.302], [6.394, 1.496, 17.626], [5.691, 7.962, 14.926], [3.661, 3.317, 15.012], [2.456, 7.046, 12.267], [8.138, 1.143, 11.824], [9.446, 2.964, 13.284], [0.876, 6.202, 14.307]]}, "run_times": ["melt and quench of 2 cells with the learned potential PET-MAD, 64 runs (165 atoms): 3,863 to 7,156 s each on 4 vCPUs (AMD EPYC).", "r²SCAN relaxation, 128 runs (165 atoms): 141 to 1,082 s each on 16 vCPUs (AMD EPYC, Intel Xeon).", "HSE06 single point, 4 runs (165 atoms): 471 to 678 s each on 16 vCPUs (AMD EPYC)."]}